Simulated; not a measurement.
{"formula": "CuRu2O6", "space_group": "C2", "property": "electric field gradients and quadrupole couplings", "method": {"name": "r²SCAN+U (U = 3 eV on Cu)", "program": "dft", "known_error": "In our tests on 74 crystals, none a known magnet or with a U, 83 quadrupole couplings lay typically 10% from the measured ones, but small ones can be far off, and in four salts with nearly degenerate d orbitals Fe's Mössbauer splittings were mostly 1.6 to 3 times too large."}, "notes": ["The gradients are for atoms at rest. Vzz is the tensor's principal value of largest size. A coupling is the size of eQVzz/h, for the isotope's tabulated quadrupole moment Q (Stone, IAEA, INDC(NDS)-0833, 2021). A site's number counts its element's sites in the structure's order.", "The gradients are those of the magnetic state, whose order, uneven filling of the orbitals or slight distortion can give a site a gradient or an asymmetry that the structure's symmetry forbids. Where it makes a site's atoms differ, the largest is given. An NQR line leaves out the hyperfine field of that order, which would split it.", "The remaining notes are on the crystal's structure and ground state.", "r²SCAN+U can choose the wrong magnetic order, or give one to a crystal that really has none.", "With a U, an order of the d orbitals can distort a crystal far more than it really does."], "caution": "Some of these results are doubtful; see the notes after them.", "structure": {"cell": {"a": 14.733, "b": 8.524, "c": 4.336, "beta": 90.57}, "sites": [["Cu", "2a", 0, 0, 0], ["Cu", "4c", 0.1659, 0.5042, 0.5009], ["Ru", "2a", 0, 0.6538, 0], ["Ru", "2b", 0, 0.3219, 0.5], ["Ru", "4c", 0.16, 0.8447, 0.5026], ["Ru", "4c", 0.1718, 0.1794, 0.9944], ["O", "4c", 0.0513, 0.4952, 0.7523], ["O", "4c", 0.0553, 0.8244, 0.7513], ["O", "4c", 0.0599, 0.1725, 0.7504], ["O", "4c", 0.1078, 0.3261, 0.2481], ["O", "4c", 0.1106, 0.6692, 0.2565], ["O", "4c", 0.1119, 0.0062, 0.2346], ["O", "4c", 0.2164, 0.0111, 0.7393], ["O", "4c", 0.2223, 0.6881, 0.7539], ["O", "4c", 0.2258, 0.3432, 0.7434]], "relaxed_in": "r²SCAN+U (U = 3 eV on Cu)", "starting_structure": "a calculated one from the Alexandria database"}, "values": {"sites": {"Cu1": {"Vzz_1e21_V_per_m2": 19.0, "asymmetry": 0.1, "Vzz_axis": "towards a neighbouring O", "isotope": "63Cu", "quadrupole_coupling_size_MHz": 101, "highest_NQR_line_MHz": 50.7}, "Cu2": {"Vzz_1e21_V_per_m2": 19.2, "asymmetry": 0.4, "Vzz_axis": "towards a neighbouring O", "isotope": "63Cu", "quadrupole_coupling_size_MHz": 102, "highest_NQR_line_MHz": 52.4}, "Ru1": {"Vzz_1e21_V_per_m2": 2.58, "asymmetry": 0.81, "isotope": "101Ru", "quadrupole_coupling_size_MHz": 28.7, "highest_NQR_line_MHz": 7.83}, "Ru2": {"Vzz_1e21_V_per_m2": -1.38, "asymmetry": 0.36, "isotope": "101Ru", "quadrupole_coupling_size_MHz": 15.4, "highest_NQR_line_MHz": 4.5}, "Ru3": {"Vzz_1e21_V_per_m2": -2.48, "asymmetry": 0.8, "isotope": "101Ru", "quadrupole_coupling_size_MHz": 27.5, "highest_NQR_line_MHz": 7.52}, "Ru4": {"Vzz_1e21_V_per_m2": -3.72, "asymmetry": 0.89, "isotope": "101Ru", "quadrupole_coupling_size_MHz": 41.4, "highest_NQR_line_MHz": 11.1}, "O1": {"Vzz_1e21_V_per_m2": 6.62, "asymmetry": 0.85, "isotope": "17O", "quadrupole_coupling_size_MHz": 4.1, "highest_NQR_line_MHz": 1.11}, "O2": {"Vzz_1e21_V_per_m2": 6.55, "asymmetry": 0.83, "isotope": "17O", "quadrupole_coupling_size_MHz": 4.06, "highest_NQR_line_MHz": 1.1}, "O3": {"Vzz_1e21_V_per_m2": -7.35, "asymmetry": 0.71, "isotope": "17O", "quadrupole_coupling_size_MHz": 4.55, "highest_NQR_line_MHz": 1.26}, "O4": {"Vzz_1e21_V_per_m2": 6.88, "asymmetry": 0.81, "isotope": "17O", "quadrupole_coupling_size_MHz": 4.26, "highest_NQR_line_MHz": 1.16}, "O5": {"Vzz_1e21_V_per_m2": -8.31, "asymmetry": 0.66, "isotope": "17O", "quadrupole_coupling_size_MHz": 5.14, "highest_NQR_line_MHz": 1.44}, "O6": {"Vzz_1e21_V_per_m2": -8.57, "asymmetry": 0.5, "isotope": "17O", "quadrupole_coupling_size_MHz": 5.3, "highest_NQR_line_MHz": 1.52}, "O7": {"Vzz_1e21_V_per_m2": -7.16, "asymmetry": 0.83, "isotope": "17O", "quadrupole_coupling_size_MHz": 4.44, "highest_NQR_line_MHz": 1.21}, "O8": {"Vzz_1e21_V_per_m2": -6.21, "asymmetry": 0.97, "isotope": "17O", "quadrupole_coupling_size_MHz": 3.84, "highest_NQR_line_MHz": 1.02}, "O9": {"Vzz_1e21_V_per_m2": -8.12, "asymmetry": 0.68, "isotope": "17O", "quadrupole_coupling_size_MHz": 5.02, "highest_NQR_line_MHz": 1.4}}}, "ground_state": {"method": "r²SCAN+U", "program": "dft", "energy_above_hull_meV_per_atom": 23, "magnetic_order": "ferrimagnetic", "kind_of_order_is_decided_in_this_method": false}, "notes_on_the_results": {"notes": ["By Löwdin's projections, Cu1's d orbitals hold 9.22 electrons, and dxy + dx²−y² − (dxz + dyz)/2 − dz² is +0.51, with z along the axis of Vzz; Cu2's d orbitals hold 9.23 electrons, and dxy + dx²−y² − (dxz + dyz)/2 − dz² is +0.53, with z along the axis of Vzz. These counts move charge from anions to cations, so they compare only between sites with like neighbours, and to about 0.03 electron. A positive imbalance makes Vzz more positive, but uneven p orbitals, which aren't counted, often outweigh it.", "At Ru1, Ru2, Ru3, Ru4, O1, O2, O3, O4, O5, O6, O7, O8 and O9, a coarser mesh of k-points may change the gradient by up to a quarter, or by 0.04 × 10²¹ V/m² where it is small.", "Where the asymmetry is near 1, Vzz's sign and axis say little.", "The remaining notes are on the crystal's structure and ground state.", "The crystal's relaxation began in space group P321 with 27 atoms in the primitive cell, and didn't keep that symmetry.", "Another structure of this formula, one built by analogy with a form of MgRu₂O₆, in space group P4_2/mnm, lies 17 meV per atom below the crystal.", "The magnetic order is undecided, since the lowest states are too close to rank with confidence.", "The electrons with a U may settle in several states, and this is the lowest that a search found in this cell.", "The crystal comes out as a metal with its U, which suits insulators: a U favours moments, and an order of charges or orbitals that would open a gap can be missed.", "The ground state leaves out spin–orbit coupling, which is strong on Ru, and can change or remove the moments, and with them the order and any gap."]}, "run_times": {"this_property": ["r²SCAN+U single point with electric field gradients, 2 runs (27 atoms, spin-polarised): 2.5 min (180 k-points) and 4.2 min (360 k-points) on 16 vCPUs (AMD EPYC).", "r²SCAN+U single point (27 atoms, 336 k-points, spin-polarised): 4.7 min on 16 vCPUs (AMD EPYC).", "Together these used 3.0 vCPU-hours."]}}